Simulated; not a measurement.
{"formula": "Gd2Zr2O7", "space_group": "Fd-3m", "property": "effective masses", "method": {"name": "r²SCAN without spin–orbit coupling or phonons, as the bare bands' conductivity masses, averaged over each edge's carriers at 300 K", "program": "The DFT code and BoltzTraP2 26.3.1", "known_error": "We have no test on magnets, whose masses depend strongly on the functional."}, "notes": ["The distance to the next band is the least at one k-point, among the states within 0.1 eV of the edge.", "The masses are averaged over magnetic domains.", "Spin–orbit coupling on its heavy atoms can change the masses markedly.", "The moments are held in their order, which a real crystal may have lost at 300 K. Another order, even of nearly the same energy, can halve or double a heavy mass.", "The remaining notes are on the crystal's structure and ground state.", "The gap in r²SCAN is typically 20 to 30% too narrow, by our tests.", "r²SCAN can choose the wrong magnetic order, or give one to a crystal that really has none."], "caution": "The crystal's structure or ground state is in some doubt; see the notes after the results.", "values": {"electron_mass_mₑ": 0.83, "electron_density_of_states_mass_mₑ": 0.79, "effective_density_of_conduction_states_at_300_K_per_cm3": 1.8e+19, "conduction_bottom_at": "Γ", "distance_to_the_next_conduction_band_of_its_spin_eV": 0.83, "hole_mass_mₑ": 1.6, "hole_density_of_states_mass_mₑ": 1.8, "effective_density_of_valence_states_at_300_K_per_cm3": 6.3e+19, "valence_top_at": "X", "distance_to_the_next_valence_band_of_its_spin_eV": 0.0}, "structure": {"origin_choice": 2, "cell": {"a": 10.572}, "sites": [["Gd", "16c", 0, 0, 0], ["Zr", "16d", 0.5, 0.5, 0.5], ["O", "8a", 0.125, 0.125, 0.125], ["O", "48f", 0.4122, 0.125, 0.125]], "relaxed_in": "r²SCAN", "starting_structure": "a calculated one from the Materials Project"}, "ground_state": {"method": "r²SCAN", "program": "dft", "energy_above_hull_meV_per_atom": 19, "magnetic_order": "antiferromagnetic"}, "notes_on_the_results": {"notes": ["The remaining notes are on the crystal's structure and ground state.", "Learned potentials relaxed some other structures of this formula and put them higher, and DFT didn't calculate them, so one may still be lower."]}, "run_times": {"this_property": ["r²SCAN single point with band energies, 6 runs (22 atoms, 5×5×5 k-mesh, spin-polarised): from 14 s (bands at 20 k-points) to 51 s (bands at 320 k-points) on 16 vCPUs (AMD EPYC), summing to 3.5 min.", "BoltzTraP2, band interpolation and Boltzmann transport (22 atoms, 10 bands, 552 irreducible k-points): 22 s on 4 vCPUs (AMD EPYC).", "Together these used 57 vCPU-minutes."]}}